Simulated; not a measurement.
{"formula": "Zr2AuAl", "space_group": "Pmmm", "property": "orbital make-up of the electronic states", "method": {"name": "r²SCAN, with Löwdin's projections of the states", "program": "our DFT code", "known_error": "In our tests on 61 crystals, our DFT code and VASP agreed within 0.05 eV on a centre and 1 point on a share nine times in ten, but another choice of orbitals often changes a share by 10 to 60% of itself, and typically moves a centre by 0.1 eV, or by 0.3 for an early metal's d and 0.7 for a metal's p."}, "notes": ["Our DFT code projects the states on free atoms' orbitals, made orthogonal by Löwdin's method, and our own script averages over energy, so counts and shares are approximate.", "A shell's centre is the mean energy of the middle 80% of its filled states, over all its element's atoms, and its marks are the means around their 10% and 90% points. Its count includes its share of the bonds, so a formally empty shell has one too.", "Energies are from the Fermi level, and states are counted down to −12 eV, or −17 for Zr 4d and Al 3p. A shell may have gaps between its marks, so its centre is a mean and needn't be a level. Weight in a distant band can pull a mark far out, and the centre too.", "Densities of states are of both spins, and are converged to about 5%, except beside narrow peaks and in dips. Those at the Fermi level are averaged over about 0.1 eV, so beside a steep edge they take in its tail.", "The rest of the states lies in shells that aren't named, such as most elements' outer s, or in no orbital, as between the atoms. Most metals' empty p shells aren't projected on, so their neighbours' counts and shares take in part of that weight.", "These states are calculated without spin–orbit coupling, which would split Au 5d."], "values": {"filled_shells": {"Zr 4d": {"electrons_per_atom": 3.2, "centre_eV": -1.87, "lower_mark_eV": -5.4, "upper_mark_eV": -0.3}, "Au 5d": {"electrons_per_atom": 9.5, "centre_eV": -5.16, "lower_mark_eV": -5.8, "upper_mark_eV": -3.8}, "Al 3p": {"electrons_per_atom": 2.4, "centre_eV": -2.62, "lower_mark_eV": -5.9, "upper_mark_eV": -0.6}}, "states_at_the_fermi_level_per_eV_per_atom": 0.7, "mean_states_per_eV_per_atom_in_ranges_from_the_fermi_level": {"−1.5 to 0 eV": 0.79, "−0.3 to 0 eV": 0.76, "0 to 0.3 eV": 0.67, "0 to 1.5 eV": 0.57}, "shares_at_the_fermi_level_percent": {"Zr 4d": 74, "Al 3p": 10, "Au 5d": 5, "the rest": 11}, "states_at_the_fermi_level_per_eV_per_atom_of_its_element": {"Zr 4d": 1.03, "Au 5d": 0.14, "Al 3p": 0.28}}, "structure": {"cell": {"a": 3.237, "b": 4.145, "c": 5.755}, "sites": [["Zr", "2q", 0, 0, 0.2501], ["Au", "1f", 0.5, 0.5, 0], ["Al", "1h", 0.5, 0.5, 0.5]], "relaxed_in": "r²SCAN", "starting_structure": "a calculated one from the Alexandria database"}, "ground_state": {"method": "r²SCAN", "program": "our DFT code", "energy_above_hull_meV_per_atom": 69, "magnetic_order": "none"}, "notes_on_the_results": {"notes": ["Within 1.5 eV of the Fermi level the density of states, per eV and atom and averaged over about 0.1 eV, is highest (0.99) at −0.65 eV. It stays above half of that from −2.38 to +1.33 eV, which reaches beyond those 1.5 eV. Within 1.5 eV of the Fermi level it is lowest (0.46) at +1.45 eV."]}, "run_times": {"this_property": ["Our DFT code, r²SCAN single point with density of states (4 atoms, 594 k-points, 3,840-point k-mesh for the density of states): 19 s on 4 vCPUs (AMD EPYC)."]}}